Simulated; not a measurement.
{"formula": "Nb6InGa", "space_group": "R-3", "property": "plasma frequency and Fermi velocity", "method": {"name": "r²SCAN", "program": "The DFT code and BoltzTraP2 26.3.1", "known_error": "In our tests on 28 metals, its plasma frequencies missed the measured ones by 13% in the median and were mostly too high, most of all in the magnets Fe and FeSn, at 1.7 and 2.6 times the measured."}, "notes": ["BoltzTraP2 interpolated the bands from 1958 irreducible k-points. The sums over the Fermi surface are at 300 K, without spin–orbit coupling. The plasma frequency is Drude's, unscreened. All electrons are taken to have one mean free path λ, which isn't calculated. Correlations that make electrons heavier are left out."], "structure": {"cell": {"a": 7.388, "c": 9.114}, "sites": [["Nb", "18f", 0.0001, 0.2457, 0.7429], ["In", "3a", 0, 0, 0], ["Ga", "3b", 0, 0, 0.5]], "relaxed_in": "r²SCAN", "starting_structure": "a calculated one from the Alexandria database"}, "values": {"plasma_frequency_eV": 3.69, "rms_fermi_velocity_1e5_m_per_s": 2.73, "resistivity_times_mean_free_path_1e-16_ohm_m2": 10.8, "lowest_plasma_frequency_eV": 3.65, "highest_plasma_frequency_eV": 3.71, "resistivity_times_mean_free_path_along_best_axis_1e-16_ohm_m2": 10.7, "resistivity_times_mean_free_path_along_worst_axis_1e-16_ohm_m2": 10.9}, "ground_state": {"method": "r²SCAN", "program": "dft", "energy_above_hull_meV_per_atom": 48, "magnetic_order": "none"}, "notes_on_the_results": {"notes": ["The plasma frequency is 3.71 eV in the ab plane and 3.65 along c, with a root mean square of 3.69. On their own k-mesh, these sums have 1.25 states per eV and atom at the Fermi level.", "The resistivity times λ is 10.7 × 10⁻¹⁶ Ω m² in the ab plane and 10.9 along c, with a harmonic mean of 10.8."]}, "run_times": {"this_property": ["r²SCAN single point with band energies (8 atoms, 324 k-points, bands at 86 k-points): 16 s on 4 vCPUs (AMD EPYC).", "r²SCAN single point with band energies, 7 runs (8 atoms, 324 k-points): from 9 s (bands at 250 k-points) to 23 s (bands at 979 k-points) on 16 vCPUs (AMD EPYC), summing to 1.8 min.", "BoltzTraP2, band interpolation and Boltzmann transport, 4 runs (8 atoms, 8 bands): from 3 s (86 irreducible k-points) to 16 s (1,958 irreducible k-points) on 4 vCPUs, summing to 27 s.", "Together these used 31 vCPU-minutes."]}}